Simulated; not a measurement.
{"formula": "HfNI", "space_group": "R-3m", "property": "lattice thermal conductivity", "of": {"temperature_K": 600}, "method": {"name": "the phonons' Boltzmann equation with three-phonon, four-phonon and isotope scattering, and wave-like tunnelling between branches, on forces from r²SCAN+rVV10", "program": "The DFT code, phono3py 4.13 and FourPhonon 1.3, with our own scripts for the force constants", "known_error": "In our test of r²SCAN+rVV10 near 300 K on 14 crystals of layers or chains, and none of molecules, it was typically a factor of 1.4 from the measured value, and mostly too high."}, "notes": ["The crystal is taken as perfectly ordered, and any mixing of its elements on one kind of site, as in a solid solution, would usually lower the conductivity, and greatly if their masses differ widely.", "The conductivity is a mean over directions, for the perfect lattice as it is at 0 K, whether or not that survives to this temperature.", "The force constants were fitted to the forces in 124 randomly displaced supercells, with Born charges found by perturbation theory with r²SCAN.", "Across weak bonds the value is the least sure: in three layered crystals, other random supercells moved it by 11 to 24%, and the ratio of the best direction to the worst by up to 37%.", "The strongest bonds set the cubic forces' share, which says little of a loosely held atom.", "The carriers' medians are weighted by the heat that each mode carries, and that of the free path needn't be the product of the other two. These medians follow whichever modes still carry the heat, so more scattering can raise them.", "The carriers' speed along a direction is only its part that way, and the figures that name no direction are of the mean.", "Branches are counted from the lowest at each wavevector.", "The phonons' mesh has 2,025 wavevectors, and a listed mode's share of the heat is that of all its equivalent wavevectors together. The modes nearest Γ also stand for the longer waves that the mesh misses, so their shares, and those of the lowest frequencies, depend on the mesh.", "Tunnelling between branches is in the conductivity, and is left out of the shares of the heat and of the medians.", "The grains' walls are taken to scatter every phonon. The values by axis within one grain include tunnelling.", "Wavevectors q are in the reciprocal axes of the conventional cell.", "The values leave out spin–orbit coupling.", "The remaining notes are on the crystal's structure and ground state.", "A real form can lie above another if it is made at high pressure or temperature. DFT can also misrank two forms, as r²SCAN puts rutile above anatase, and hcp Co above bcc.", "The gap in r²SCAN+rVV10 is typically 20 to 30% too narrow, by our tests.", "With spin–orbit coupling a gap in r²SCAN+rVV10 is usually too narrow, so it needn't be nearer the real one than the gap without."], "caution": "Some of these results are doubtful; see the notes after them.", "values": {"conductivity_W_per_m_K": 6.1, "conductivity_by_axis_W_per_m_K": {"a": 8.8, "b": 8.8, "c": 0.66}, "isotopically_pure_conductivity_W_per_m_K": 6.1, "conductivity_in_100_nm_grains_W_per_m_K": 4.4, "conductivity_by_axis_within_one_100_nm_grain_W_per_m_K": {"a": 6.5, "b": 6.5, "c": 0.37}, "frequency_below_which_heat_is_carried_in_100_nm_grains_cm-1": {"50%": 76, "90%": 133}, "percent_of_heat_by_the_lowest_three_branches_in_100_nm_grains": 62, "lattice_thermal_diffusivity_mm2_per_s": 3.2, "isochoric_heat_capacity_MJ_per_m3_K": 1.91, "heat_carriers": {"median_free_path_nm": 23, "median_speed_km_per_s": 2.3, "median_lifetime_ps": 9.3, "percent_of_heat_capacity_that_carries_half_the_heat": 3.0}, "heat_carriers_along_the_best_direction": {"median_speed_km_per_s": 2.0, "median_lifetime_ps": 9.1, "percent_of_heat_capacity_that_carries_half_the_heat": 2.0}, "heat_carriers_along_the_worst_direction": {"median_speed_km_per_s": 1.2, "median_lifetime_ps": 48, "percent_of_heat_capacity_that_carries_half_the_heat": 0.07}, "frequency_below_which_heat_is_carried_cm-1": {"50%": 62, "90%": 125}, "percent_of_heat_by_frequency_cm-1": {"0 to 20": 10, "20 to 40": 23, "40 to 60": 11, "60 to 80": 18, "80 to 100": 13, "100 to 120": 12, "120 to 140": 6, "140 to 160": 1, "over 160": 4}, "percent_of_heat_by_branch": {"1": 21, "2": 24, "3": 25, "4": 5, "5": 4, "6": 4, "7 to 18": 16}, "modes_that_carry_the_most_heat": [{"branch": 3, "at": "q = (1/15, 0, 0)", "equivalent_wavevectors": 6, "frequency_cm-1": 32, "speed_km_per_s": 4.5, "lifetime_ps": 36, "percent_of_heat": 2.8}, {"branch": 3, "at": "q = (1/15, 0, 1/3)", "equivalent_wavevectors": 6, "frequency_cm-1": 32, "speed_km_per_s": 4.4, "lifetime_ps": 35, "percent_of_heat": 2.2}, {"branch": 3, "at": "q = (0, 1/15, 1/3)", "equivalent_wavevectors": 6, "frequency_cm-1": 32, "speed_km_per_s": 4.4, "lifetime_ps": 34, "percent_of_heat": 2.1}, {"branch": 2, "at": "q = (1/15, 0, 0)", "equivalent_wavevectors": 6, "frequency_cm-1": 18, "speed_km_per_s": 2.5, "lifetime_ps": 67, "percent_of_heat": 1.6}, {"branch": 3, "at": "q = (1/15, 0, 2/3)", "equivalent_wavevectors": 6, "frequency_cm-1": 33, "speed_km_per_s": 4.3, "lifetime_ps": 33, "percent_of_heat": 1.4}, {"branch": 3, "at": "q = (0, 1/15, 2/3)", "equivalent_wavevectors": 6, "frequency_cm-1": 32, "speed_km_per_s": 4.3, "lifetime_ps": 30, "percent_of_heat": 1.3}, {"branch": 2, "at": "q = (0, 1/15, 1/3)", "equivalent_wavevectors": 6, "frequency_cm-1": 19, "speed_km_per_s": 2.5, "lifetime_ps": 66, "percent_of_heat": 1.3}, {"branch": 2, "at": "q = (1/15, 0, 1/3)", "equivalent_wavevectors": 6, "frequency_cm-1": 18, "speed_km_per_s": 2.5, "lifetime_ps": 60, "percent_of_heat": 1.1}], "heat_capacity_weighted_anharmonic_linewidth_percent_of_frequency": 2.0, "cubic_forces_at_classical_thermal_displacements_percent_of_harmonic": 18, "four_phonon_percent_of_heat_carrying_phonons_scattering": 12, "tunnelling_percent_of_conductivity": 2}, "structure": {"cell": {"a": 3.688, "c": 31.475}, "sites": [["Hf", "6c", 0, 0, 0.2068], ["N", "6c", 0, 0, 0.1392], ["I", "6c", 0, 0, 0.3901]], "relaxed_in": "r²SCAN+rVV10", "starting_structure": "a calculated one from the Materials Project"}, "ground_state": {"method": "r²SCAN+rVV10", "program": "dft", "energy_above_hull_meV_per_atom": 40, "magnetic_order": "none"}, "notes_on_the_results": {"notes": ["The conductivity would be 23% higher without four-phonon scattering, and 8% lower in the relaxation-time approximation.", "Our own correction for the longest sound waves, which phono3py's mesh samples poorly, gives 7% of the conductivity.", "By the fitted force constants, the lowest optical mode at Γ is 64 cm⁻¹, moving the atoms mostly perpendicular to c, with 93% of its kinetic energy on I; and the lowest mode of the waves that double the cell, at q = (0, 0, 3/2), is 11 cm⁻¹, moving the atoms mostly perpendicular to c, with 57% of its kinetic energy on Hf and 38% on I. Under 40 cm⁻¹ the fit can be off by tens of cm⁻¹, and can hide a weak instability. A mode can be low because its atoms are heavy, so these shares needn't show which atom is held most loosely.", "A separate calculation of its harmonic spectrum, by frozen waves, found no imaginary mode at its own wavevectors.", "The remaining notes are on the crystal's structure and ground state.", "The crystal lies 40 meV per atom above another structure of this formula, one built by analogy with a form of ZrNI, in space group Pmmn."]}, "run_times": {"this_property": ["Drawing of randomly displaced supercells: 1 s on 4 vCPUs (Intel Xeon).", "r²SCAN+rVV10 single point, 92 runs: from 6 s (30 atoms, 12 k-points) to 18 s (30 atoms, 20 k-points) on 16 vCPUs (AMD EPYC), summing to 17 min.", "r²SCAN+rVV10 single point, 36 runs: from 15 s (18 atoms, 18 k-points) to 28 s (24 atoms, 15 k-points) on 4 vCPUs (AMD EPYC), summing to 12 min.", "r²SCAN DFPT permittivity and Born charges with their ground state (6 atoms, 128 k-points, further k-points of its own for the field's response): 54 s on 4 vCPUs (AMD EPYC).", "phono3py and FourPhonon, phonon Boltzmann transport with three-phonon scattering and randomly sampled four-phonon processes, after a fit of force constants to given forces (6 atoms, 2,025 three-phonon q-points): 2.5 min on 16 vCPUs (AMD EPYC).", "Together these used 6.0 vCPU-hours."]}}